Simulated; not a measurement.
{"formula": "Hf2CoAs", "space_group": "P2_1/m", "property": "plasma frequency and Fermi velocity", "method": {"name": "r²SCAN", "program": "The DFT code and BoltzTraP2 26.3.1", "known_error": "In our tests on 28 metals, its plasma frequencies missed the measured ones by 13% in the median and were mostly too high, most of all in the magnets Fe and FeSn, at 1.7 and 2.6 times the measured."}, "notes": ["BoltzTraP2 interpolated the bands from 3002 irreducible k-points. The sums over the Fermi surface are at 300 K, without spin–orbit coupling, averaged over magnetic domains. The plasma frequency is Drude's, unscreened. All electrons are taken to have one mean free path λ, which isn't calculated. Correlations that make electrons heavier are left out.", "These are the figures of the magnetic order that is given, and can change much with that order.", "The remaining notes are on the crystal's structure and ground state.", "r²SCAN puts the magnetic metals Cr, Fe and Co too low in energy beside many of their compounds, so one that has been made can seem unstable, most of all where that element is among its competing phases."], "caution": "The crystal's structure or ground state is in some doubt; see the notes after the results.", "values": {"plasma_frequency_eV": 2.64, "rms_fermi_velocity_1e5_m_per_s": 2.99, "resistivity_times_mean_free_path_1e-16_ohm_m2": 22.7, "lowest_plasma_frequency_eV": 2.22, "highest_plasma_frequency_eV": 3.06, "resistivity_times_mean_free_path_along_best_axis_1e-16_ohm_m2": 17.9, "resistivity_times_mean_free_path_along_worst_axis_1e-16_ohm_m2": 30.2}, "structure": {"cell": {"a": 5.272, "b": 3.653, "c": 7.504, "beta": 108.63}, "sites": [["Hf", "2e", 0.1895, 0.25, 0.4128], ["Hf", "2e", 0.7379, 0.25, 0.9412], ["Co", "2e", 0.1269, 0.25, 0.7897], ["As", "2e", 0.6258, 0.25, 0.291]], "relaxed_in": "r²SCAN", "starting_structure": "a calculated one, made by putting other elements into a structure from the Materials Project or the Crystallography Open Database and relaxing it with the learned potential PET-OMat"}, "ground_state": {"method": "r²SCAN", "program": "dft", "energy_above_hull_meV_per_atom": 23, "magnetic_order": "antiferromagnetic"}, "notes_on_the_results": {"notes": ["The plasma frequency is 3.06 eV at 10° from [101], 2.56 along b and 2.22 at 11° from [10−1], with a root mean square of 2.64. On their own k-mesh, these sums have 0.51 states per eV and atom at the Fermi level.", "The resistivity times λ is 17.9 × 10⁻¹⁶ Ω m² at 17° from [101], 23.3 along b and 30.2 at 3° from [10−1], with a harmonic mean of 22.7.", "The remaining notes are on the crystal's structure and ground state.", "DFT often gives a metal weak moments that the real one lacks, so this one's may not be real."]}, "run_times": {"this_property": ["r²SCAN single point with band energies, 13 runs (16 atoms, 384 k-points, spin-polarised): from 2.2 min to 4.0 min (both of those: bands at 500 k-points) on 16 vCPUs (AMD EPYC), summing to 44 min.", "BoltzTraP2, band interpolation and Boltzmann transport, 4 runs (16 atoms, 14 bands): from 5 s (146 irreducible k-points) to 66 s (3,002 irreducible k-points) on 4 vCPUs (AMD EPYC), summing to 87 s.", "Together these used 12 vCPU-hours."]}}